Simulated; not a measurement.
{"formula": "V2Te2O9", "space_group": "P2_1/c", "property": "point defect", "of": {"defect": "Mo on V's site", "site": ["V", "4e", -0.0012, 0.249, 0.0397]}, "method": {"name": "DD-RSH-CAM supercell at one k-point, with the atoms held where r²SCAN left them after a search in PBEsol, and corrected for its size", "program": "Our DFT code for the hybrid's energies, with VASP 6.6.1 for the search and the defect's orbitals, our DFT code for the band gap and the permittivities, and pydefect 0.10.1 for the correction", "known_error": "Seventeen donors' levels were 0.19 eV from measured ones on average, but the six deeper than 0.1 eV were 0.4 off and the worst 1.7. Those checks against measurement, and any on this hybrid's levels in the notes, took its energies from VASP, and weren't repeated with our DFT code's, which are used here."}, "notes": ["Charges from +1 to −1 were calculated, in a supercell of 104 atoms whose images lie 12.0 Å apart. There, at one mean-value k-point, away from Γ, VASP relaxed eleven defect structures with PBEsol, and then, with r²SCAN, the best at each charge that the defect held. A relaxation stops, often at its first step in the second functional, once it is predicted to gain under 4 meV more in the first or 8 meV in the second, and that gain is counted. One that runs out of steps may have up to 50 meV left. The size correction (after Kumagai and Oba) uses a static permittivity of 14 to 22 by axis. Of two sites it is on the one that is lowest at a charge of +1, by 0.47 eV in PBEsol. Its other charges were started only there, and on another site its levels may differ.", "Only the nearest neighbours are listed, so longer bonds may be left out.", "The remaining notes are on the crystal's structure and ground state.", "In our tests on thirteen oxides of pentavalent V, the gap in r²SCAN was from 13% narrower than the measured one to 30% wider, and more often wider."], "caution": "Some of these results are doubtful; see the notes after them.", "values": {"host_band_gap_eV": 4.29, "stable_charges": [1, 0], "further_charges_may_be_stable": true, "transition_levels": [{"charges": "+1/0", "above_valence_band_eV": 1.87, "below_conduction_band_eV": 2.42}]}, "structure": {"cell": {"a": 7.23, "b": 9.583, "c": 10.112, "beta": 93.96}, "sites": [["V", "4e", -0.0012, 0.249, 0.0397], ["V", "4e", 0.2915, 0.537, 0.2645], ["Te", "4e", 0.1377, 0.0205, 0.2881], ["Te", "4e", 0.4565, 0.2207, 0.5623], ["O", "4e", 0.0727, 0.6378, 0.57], ["O", "4e", 0.0611, 0.6394, 0.3058], ["O", "4e", 0.0951, 0.0601, 0.6739], ["O", "4e", 0.1695, 0.1512, 0.4292], ["O", "4e", 0.1906, 0.6417, 0.9498], ["O", "4e", 0.2435, 0.1963, 0.125], ["O", "4e", 0.3472, 0.0422, 0.8983], ["O", "4e", 0.4081, 0.7024, 0.2802], ["O", "4e", 0.4452, 0.0418, 0.6433]], "relaxed_in": "r²SCAN", "starting_structure": "a measured one from the Crystallography Open Database"}, "ground_state": {"method": "r²SCAN", "program": "our DFT code", "energy_above_hull_meV_per_atom": 0, "magnetic_order": "none"}, "notes_on_the_results": {"notes": ["VASP then ran DD-RSH-CAM on three of the defect's structures and on the perfect cell, with the atoms held. Those are the states that were stable in r²SCAN or might become so, with any other spin that lay lowest in PBEsol but that neither of the two could hold, and the hybrid hasn't tested any other charge. The valence-band top is the perfect cell's highest level, moved by r²SCAN's step from its k-point to the true top, and the gap of 4.3 eV is DD-RSH-CAM's by our DFT code. These values leave out spin–orbit coupling, which hardly changes the ground state's gap. DD-RSH-CAM's share of exact exchange falls from 100% at short range to 20% at long range, which is the inverse of the crystal's electronic permittivity, and is half way between at 0.4 Å. Where a band edge is made of d levels whose shell isn't full, DD-RSH-CAM's gap can be far too wide: by 1 to 3 eV in the monoxides from MnO to NiO (Liu et al., 2020, J. Phys.: Condens. Matter 32, 015502). In our tests it is 0.7 eV too wide in TiO₂, whose shell is empty, and in LiCoO₂, whose cobalt has no moment, it is 6.5 eV where HSE06 gives 4.2. Our DFT code then ran each of VASP's DD-RSH-CAM supercells again, with its own PAW files, starting from VASP's spins, and sought no other spin. The hybrid's energies and forces, the potentials for its size corrections and the perfect cell's levels are all our DFT code's. VASP's runs give only the shapes and heights of the defect's orbitals, which decide whether a state counts, and the atoms' shares of the spin.", "As the Fermi level rises through the gap, the defect's charge goes from +1 to 0. (+1/0) lies 1.87 eV above the valence-band top and 2.42 eV below the conduction-band bottom. No negative state was found to be stable in the gap (but no starting structure put a second electron into the first one's distortion).", "Counting from the valence-band top, the study from r²SCAN's energies, in HSE06's gap of 3.2 eV, has (+1/0) at 2.38 eV. That puts (+1/0) 0.85 eV below HSE06's conduction-band bottom. That study's energy at a charge of 0 isn't plain r²SCAN's, whose self-interaction tends to spread a carrier. The trapped electron's energy is taken from its orbital, as calculated in the same structure without that carrier. That study's figures are by VASP.", "At a charge of +1, it has 5 O at 1.69 to 2.01 Å, where V had 5 O at 1.60 to 1.98 Å. At a charge of 0, with one unpaired electron and 80% of the atoms' spin on one V, it has 5 O at 1.70 to 2.01 Å, where V had 5 O at 1.60 to 1.98 Å.", "At a charge of 0, DD-RSH-CAM leaves a force of 1.6 eV/Å, net of any in the perfect cell, on an atom, so that state might gain up to some tenths of an eV by relaxing. With self-interaction taken out, the study in r²SCAN traps an electron 0.85 eV from the conduction-band bottom, at a charge of 0. Methods can differ by half an eV or more on such a carrier, even on one structure.", "Where Mo has a partly filled d or f shell, its levels are less sure, since its structures and spins come from semilocal functionals, and a hybrid too can misplace such a shell. At a charge of −1 the extra electrons spread widely from each of the search's usual starting structures that settled in PBEsol, whose conduction band lies too low. So four distorted starting structures were relaxed again at a k-point where that band lies 0.12 eV higher. None gave a settled structure with those electrons localised in the gap. A DX centre isn't ruled out."]}, "run_times": {"this_property": ["Our DFT code, r²SCAN DFPT permittivity and Born charges with their ground state (52 atoms, 24 k-points, further k-points of its own for the field's response): 52 s on 16 vCPUs (AMD EPYC).", "Our DFT code, RPA@r²SCAN dielectric matrix at one q-point with its ground state (52 atoms, 2 k-points, 2,915 empty bands, 100 eV screening cutoff): 3.8 min on 16 vCPUs (AMD EPYC).", "Our DFT code, DD-RSH-CAM single point (52 atoms, 16 k-points): 6.9 min on 32 vCPUs (AMD EPYC).", "Our DFT code, DD-RSH-CAM's screened stand-in single point with band energies (52 atoms, 16 k-points, bands at 3 k-points): 7.7 min on 32 vCPUs (AMD EPYC).", "Our DFT code, r²SCAN single point (52 atoms, 16 k-points): 13 s on 16 vCPUs (AMD EPYC).", "Our DFT code, HSE06 single point with band energies (52 atoms, 16 k-points, bands at 3 k-points): 6.9 min on 32 vCPUs (AMD EPYC).", "Our DFT code, r²SCAN single point with band energies (52 atoms, 36 k-points, bands at 4 k-points): 22 s on 16 vCPUs (AMD EPYC).", "Our DFT code, r²SCAN DFPT Γ-point phonons, permittivity and Born charges with their ground state (52 atoms, 24 k-points, further k-points of its own for the field's response): 5.8 min on 16 vCPUs (AMD EPYC).", "pydefect, finite-size charge corrections, 21 runs: 2 to 4 s each on 4 vCPUs, summing to 50 s.", "Our DFT code, DD-RSH-CAM single point of a supercell, 4 runs (104 atoms, 1 k-point): from 4.5 min to 21 min (spin-polarised) on 4 vCPUs (Intel Xeon), summing to 45 min.", "Its runs, timed or not, include those on the perfect crystal, and the semilocal search for the defect's structures."]}}